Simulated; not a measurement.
{"formula": "Cu3Al", "space_group": "Fm-3m", "property": "dilute substitutional solute", "of": {"solute": "Si"}, "method": {"name": "r²SCAN supercell, relaxed in a fixed cell and corrected for its strain", "program": "dft", "known_error": "In pure non-magnetic metals, plain r²SCAN missed 22 measured heats of solution by 0.13 eV on average and up to 0.5, 32 changes of volume by 0.6 Å³ and up to 3.8, with transition metals' the worst, and 18 bindings with a vacancy by 0.07 eV and up to 0.2, and all three heats at saturation were 0.3 to 0.7 eV too high; no compound was checked."}, "notes": ["One atom of Si took the place of one of Al or Cu in a supercell of 64 atoms that repeats every 10.0 Å, and the atoms were relaxed in the fixed cell. Each of three unlike sites was calculated.", "No site between the atoms was calculated. Each relaxation kept its starting symmetry, so a lower form with less would have been missed. Zero-point motion and the entropy of vibrations are left out.", "An element's sites are numbered in the order in which the structure lists them.", "The remaining notes are on the crystal's structure and ground state.", "A real form can lie above another if it is made at high pressure or temperature. DFT can also misrank two forms, as r²SCAN puts rutile above anatase, and hcp Co above bcc."], "structure": {"cell": {"a": 5.782}, "sites": [["Cu", "4a", 0, 0, 0], ["Cu", "8c", 0.25, 0.25, 0.25], ["Al", "4b", 0.5, 0.5, 0.5]], "relaxed_in": "r²SCAN", "starting_structure": "a calculated one from the Materials Project"}, "values": {"replaces": "Al", "heat_of_solution_from_its_element_eV": -0.04, "chemical_potential_of_the_replaced_atom_for_that_heat_from_its_element_eV": -0.61, "heat_of_solution_at_saturation_eV": 0.13, "change_of_volume_Å3_per_solute_atom": -1.5}, "ground_state": {"method": "r²SCAN", "program": "dft", "energy_above_hull_meV_per_atom": 17, "magnetic_order": "none"}, "notes_on_the_results": {"notes": ["Its heat of solution on Al is −0.04 eV, counted from Si (space group Fd-3m), so dissolving it gives off heat. That is for the growth of the host that favours the solute most, with a chemical potential, counted from the element at 0 K, of −0.61 eV for Al, in equilibrium with solid Cu₁₀Al₃ (structure by analogy). It would be 0.21 eV on Cu1 and 0.61 eV on Cu2, in the growth that favours each. At saturation the heat on Al is 0.13 eV, with chemical potentials, counted from the elements at 0 K, of −0.16 eV for Si and −0.61 eV for Al, in equilibrium with solid Cu₉Al₄ from the Materials Project and solid Cu₄Si from our own calculations. That heat depends on how stable solid Cu₄Si really is, for which only a predicted structure was used. The higher that is, the less dissolves.", "Relaxing moves the nearest atoms: 14 Cu by between 0.08 Å inwards and 0.06 Å outwards. By the cell's stress and the host's bulk modulus, each atom of Si would shrink the crystal by 1.5 Å³, or 12% of a mean atom's volume. No moment was put on the solute.", "The remaining notes are on the crystal's structure and ground state.", "The crystal lies 17 meV per atom above another structure of this formula, one from the Materials Project in space group Pmmn."]}, "run_times": {"this_property": ["Choice of a supercell: 2 s on 16 vCPUs (Intel Xeon).", "r²SCAN single point, 3 runs (4 atoms, 3,456 k-points): 6 to 9 s each on 4 vCPUs (Intel Xeon), summing to 22 s.", "r²SCAN single point, 6 runs (64 atoms): from 30 s (3×3×3 k-mesh, spin-polarised) to 1.7 min (6×6×6 k-mesh) on 16 vCPUs (AMD EPYC), summing to 5.4 min.", "r²SCAN relaxation in a fixed cell, 6 runs (64 atoms, 3×3×3 k-mesh): from 23 s (4 steps) to 38 s (5 steps) on 16 vCPUs (AMD EPYC), summing to 3.1 min.", "Together these used 2.3 vCPU-hours.", "Its runs, timed or not, include those on the perfect crystal, but not any shared ones behind its elements' energies and its competing phases."]}}